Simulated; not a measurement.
{"formula": "Fe2OF3", "space_group": "Cmcm", "property": "effective masses", "method": {"name": "r²SCAN+U without spin–orbit coupling or phonons, as the bare bands' conductivity masses, averaged over each edge's carriers at 300 K", "program": "The DFT code and BoltzTraP2 26.3.1"}, "notes": ["A carrier's mass is the harmonic mean over directions.", "The distance to the next band is the least at one k-point, among the states within 0.1 eV of the edge.", "A density-of-states mass is that of one band with both spins which would hold as many carriers.", "The moments are held in their order, which a real crystal may have lost at 300 K. Another order, even of nearly the same energy, can halve or double a heavy mass.", "Values are capped at 50 mₑ. A heavier mass is only rough, and the interpolation's noise can make it far too light.", "These masses can depend strongly on the U, and with the same U two codes differed by a quarter in one of our tests. Real carriers in such a crystal may hop as small polarons, which are left out.", "Coordinates of k are in the reciprocal axes of the conventional cell.", "The remaining notes are on the crystal's structure and ground state.", "In our tests on five chlorides and bromides, the gap in r²SCAN with a U was up to 1.5 eV too narrow. We have tested no fluoride, whose gap may be several eV too narrow.", "r²SCAN+U can choose the wrong magnetic order, or give one to a crystal that really has none."], "caution": "Some of these results are doubtful; see the notes after them.", "structure": {"cell": {"a": 6.867, "b": 6.581, "c": 6.146}, "sites": [["Fe", "4a", 0, 0, 0], ["Fe", "4c", 0, 0.4639, 0.25], ["O", "4c", 0, 0.174, 0.25], ["F", "4c", 0, 0.7845, 0.25], ["F", "8e", 0.2913, 0, 0]], "relaxed_in": "r²SCAN+U (U = 2.5 eV on Fe)", "starting_structure": "a calculated one from the Materials Project"}, "values": {"electron_mass_mₑ": 4.9, "electron_masses_by_direction_mₑ": {"along c": 1.8, "along a": 31, "along b": 40}, "electron_density_of_states_mass_mₑ": 6.6, "effective_density_of_conduction_states_at_300_K_per_cm3": 4.3e+20, "conduction_bottom_at": "zone-boundary point k = (1, 0, 0)", "distance_to_the_next_conduction_band_of_its_spin_eV": 0.0, "distance_to_the_conduction_bottom_of_the_other_spin_eV": 2.55, "hole_mass_mₑ": 9.4, "hole_masses_by_direction_mₑ": {"along c": 3.1, "along a": "over 50", "along b": "over 50"}, "hole_density_of_states_mass_mₑ": 16, "effective_density_of_valence_states_at_300_K_per_cm3": 1.6e+21, "valence_top_at": "zone-boundary point k = (1, 0, 0)", "distance_to_the_next_valence_band_of_its_spin_eV": 0.32, "distance_to_the_valence_top_of_the_other_spin_eV": 1.34}, "ground_state": {"method": "r²SCAN+U", "program": "dft", "energy_above_hull_meV_per_atom": 46, "magnetic_order": "ferrimagnetic"}, "notes_on_the_results": {"notes": ["Holes, whose edge lies at the zone-boundary point k = (1, 0, 0): 3.13 mₑ along c, 940 along a and 2000 along b, with a harmonic mean of 9.35. Their density-of-states mass, that of one band with both spins which would hold as many carriers as all their valleys do, is 15.9 mₑ. At the edge's own wavevector, the next band of its spin lies 0.55 eV lower. Among the states within 0.1 eV of the edge, that vertical distance falls to about 0.32 eV. The other spin's edge lies about 1.34 eV lower.", "The gap of these bands, 0.65 eV, is well under HSE06's, 1.14, but HSE06 can overstate the gaps of such compounds, so either may be the nearer.", "The remaining notes are on the crystal's structure and ground state.", "Another structure of this formula, one from the Materials Project in space group Amm2, lies 17 meV per atom below the crystal."], "on_the_method": {"known_error": "We have no test on magnets or on bands as narrow as its electrons' and holes', whose masses depend strongly on the functional and the U, and whose real carriers often hop as small polarons."}}, "run_times": {"this_property": ["r²SCAN+U single point with band energies, 5 runs (12 atoms, 256 k-points, spin-polarised): from 11 s (bands at 80 k-points) to 27 s (bands at 320 k-points) on 16 vCPUs (AMD EPYC), summing to 95 s.", "r²SCAN+U single point with band energies (12 atoms, 256 k-points, bands at 1 k-point, spin-polarised): 21 s on 4 vCPUs (AMD EPYC).", "BoltzTraP2, band interpolation and Boltzmann transport (12 atoms, 7 bands, 585 irreducible k-points): 9 s on 4 vCPUs (AMD EPYC).", "Together these used 27 vCPU-minutes."]}}